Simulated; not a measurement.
{"formula": "Ta2NbSe2S4", "space_group": "Cm", "property": "band gap", "method": {"name": "HSE06, without phonons or spin–orbit coupling", "program": "dft", "known_error": "In our one test on a magnet of a 4d or 5d metal HSE06's gap was about 2 eV wider than the measured one, and in 44 magnetic insulators of 3d metals it missed by 0.7 eV on average."}, "notes": ["Whether the gap is direct is judged in the zone of the magnetic cell, which is twice as large as the crystal's primitive cell and folds its bands.", "HSE06 with spin–orbit coupling isn't set up here for magnets.", "Spin–orbit coupling, which is left out, may change this gap.", "An atomic sphere holds only a third to three quarters of a 4d or 5d ion's spin.", "The remaining notes are on the crystal's structure and ground state.", "r²SCAN+rVV10 can give a metal moments that are too large, or that the real one lacks, and can choose the wrong order."], "caution": "Some of these results are doubtful; see the notes after them.", "values": {"band_gap_eV": 0.4, "gap_type": "indirect", "least_direct_gap_eV": 0.77, "band_gap_with_spin_orbit_eV": null, "sizes_of_the_largest_moments_within_atomic_spheres_μB": {"Nb": 0.61, "Ta": 0.14}}, "structure": {"cell": {"a": 5.86, "b": 10.085, "c": 6.59, "beta": 106.95}, "sites": [["Ta", "4b", 0, 0.1649, 0], ["Nb", "2a", 0.4952, 0, 0.0012], ["Se", "4b", 0.2549, 0.3323, 0.2725], ["S", "2a", 0.0797, 0, 0.7527], ["S", "2a", 0.242, 0, 0.2467], ["S", "4b", 0.0871, 0.3323, 0.7606]], "relaxed_in": "r²SCAN+rVV10", "starting_structure": "a calculated one, made by putting other elements into a structure from the Materials Project or the Crystallography Open Database and relaxing it with the learned potential PET-OMat"}, "ground_state": {"method": "r²SCAN+rVV10", "program": "dft", "energy_above_hull_meV_per_atom": 12, "band_gap_eV": 0.0, "band_gap_with_spin_orbit_eV": 0.0, "magnetic_order": "antiferromagnetic"}, "notes_on_the_results": {"notes": ["HSE06 can hold up moments and open a false gap in a compound of a 4d or 5d metal that is really a metal, as many ruthenates and molybdates are.", "The remaining notes are on the crystal's structure and ground state.", "Spin–orbit coupling takes the ground state's density of states at the Fermi level from 0.22 to 0.28 per eV per atom."]}, "run_times": {"this_property": ["HSE06 single point with band energies (18 atoms, 48 k-points, bands at 7 k-points, spin-polarised): 91 s on 32 vCPUs (AMD EPYC).", "PBEsol+U single point (18 atoms, 8 k-points, spin-polarised): 13 s on 4 vCPUs (AMD EPYC).", "HSE06 single point (18 atoms, 48 k-points, spin-polarised): 5.7 min on 32 vCPUs (AMD EPYC).", "HSE06 single point with band energies (18 atoms, 48 k-points, bands at 9 k-points, spin-polarised): 1.9 min on 32 vCPUs (AMD EPYC).", "Together these used 4.9 vCPU-hours."]}}